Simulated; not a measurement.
{"formula": "BiCdO2Cl", "space_group": "P2_1/m", "property": "relaxed structure and ground state", "method": {"name": "BEEF-vdW", "program": "VASP 6.6.1", "in_general": "The crystal is relaxed with density functional theory in VASP, a plane-wave PAW code, using BEEF-vdW, a nonlocal van der Waals functional that was trained on molecules, solids and surfaces, with spin. DFT starts from a learned potential's guess (PET-MAD or PET-OMat) where that lies near the starting structure, and from the starting structure too where the guess goes far. A few collinear magnetic orders are tried wherever a moment survives, and the relaxation keeps the starting symmetry unless such an order lowers it. All this is at 0 K, for perfectly ordered crystals, without zero-point energy, spin–orbit coupling or a Hubbard U. VASP gives the energies, forces and stresses, and our own optimiser moves the atoms and the cell, with the stress corrected for the finite cutoff.", "caveats": ["Spin–orbit coupling, which is left out, may narrow this gap. In our tests on 266 insulators with bismuth, pooled over methods from PBE and r²SCAN to hybrids and G₀W₀, it took 0.45 eV off the gap in the median, and up to 1.7."]}, "structure": {"cell": {"a": 6.448, "b": 4.284, "c": 7.683, "beta": 96.14}, "sites": [["Bi", "2e", 0.184, 0.25, 0.3957], ["Cd", "2e", 0.1419, 0.25, 0.8875], ["O", "2e", 0.952, 0.25, 0.5935], ["O", "2e", 0.9976, 0.25, 0.146], ["Cl", "2e", 0.5046, 0.25, 0.7856]], "relaxed_in": "BEEF-vdW", "starting_structure": "a measured one from the Crystallography Open Database", "before_relaxation": {"space_group": "P2_1/m", "cell": {"a": 6.059, "b": 4.14, "c": 7.588, "beta": 101.53}, "sites": [["Bi", "2e", 0.1899, 0.25, 0.4046], ["Cd", "2e", 0.1637, 0.25, 0.9092], ["O", "2e", 0.945, 0.25, 0.6], ["O", "2e", 0.987, 0.25, 0.136], ["Cl", "2e", 0.536, 0.25, 0.8182]]}}, "values": {"volume_Å3_per_atom": 21.1, "density_g_per_cm3": 6.12, "formation_energy_eV_per_atom": -1.27, "band_gap_eV": 2.87, "least_direct_gap_eV": 3.14, "magnetic_order": "none"}, "measured": ["Measured at 293 K: a = 6.059 Å, b = 4.140 Å, c = 7.588 Å and β = 101.53° (Kirik et al., Acta Crystallographica C, 2001; COD 2012362). The relaxed volume is 13.1% larger. In the measured cell, the relaxed fractional coordinates put every atom within 0.28 Å of its measured place."], "notes_on_the_results": {"notes": ["Relaxed BiCdO₂Cl: space group P2_1/m, 10 atoms in the primitive cell, 21.10 Å³ per atom, 6.12 g/cm³", "Neighbours: Bi has 4 O (1 at 2.15, 1 at 2.24 and 2 at 2.32 Å) and 2 Cl at 3.34 Å [1 more Cl at 3.45 Å]. Cd has 4 O (1 at 2.28, 2 at 2.33 and 1 at 2.45 Å) and 1 Cl at 2.54 Å [distorted CdO₄Cl square pyramid]. O1 has 3 Bi (1 at 2.24 and 2 at 2.32 Å) and 1 Cd at 2.45 Å. O2 has 1 Bi at 2.15 Å and 3 Cd (1 at 2.28 and 2 at 2.33 Å). Cl has 1 Cd at 2.54 Å and 2 Bi at 3.34 Å. The shortest Cd–Cd distance is 3.41 Å, Bi–Cd 3.57 Å and Bi–Bi 3.69 Å.", "The strongest bonds, judged by their lengths, form layers, and the shortest contact between those is Bi–Cl at 3.34 Å.", "Formation energy: −1.270 eV per atom, from rhombohedral Bi (space group R-3m), hcp Cd (space group P6_3/mmc), O₂ molecules and Cl₂ molecules.", "Magnetism: no moments survive from a start with parallel spins.", "Band gap (BEEF-vdW): 2.87 eV, indirect, from the zone-boundary point k = (0.5, 0, −0.5) to the zone-boundary point k = (0, 0, 0.5). The least direct gap is 3.14 eV, at the zone-boundary point k = (0, 0, 0.5). Spin–orbit coupling, which is left out, may narrow this gap. In our tests on 266 insulators with bismuth, pooled over methods from PBE and r²SCAN to hybrids and G₀W₀, it took 0.45 eV off the gap in the median, and up to 1.7. Here k is in the reciprocal axes of the conventional cell."]}, "run_times": {"this_calculation": ["VASP, BEEF-vdW single point (10 atoms, 24 k-points, spin-polarised, light settings): 42 s on 16 vCPUs (Intel Xeon).", "The learned potential PET-OMat, finite-difference Hessian to precondition DFT's relaxation, 3 runs (10 atoms): 10 to 12 s each on 4 vCPUs (Intel Xeon), summing to 33 s.", "VASP, BEEF-vdW relaxation, 3 runs (10 atoms): from 2.4 min (24 k-points, 3 steps) to 4.8 min (96 k-points, 3 steps) on 16 vCPUs (AMD EPYC), summing to 11 min.", "VASP, BEEF-vdW single point with band energies (10 atoms, 48 k-points, bands at 142 k-points): 2.5 min on 16 vCPUs (AMD EPYC).", "Together these used 3.9 vCPU-hours."]}}